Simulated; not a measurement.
{"formula": "BaYCuTe3", "space_group": "Cmcm", "property": "phonon spectrum", "method": {"name": "harmonic phonons by finite displacements in r²SCAN+rVV10", "program": "The DFT code for the forces and phonopy 4.13 for the interpolation, with our own scripts for the force constants and sums", "known_error": "In our tests of r²SCAN on insulators without moments, the highest optical frequency at Γ, without any longitudinal shift, was typically 1.3% from the measured one (91 crystals) and the entropy at 298 K 1.2% (62), with nine in ten within about 6 and 4%, but one soft polar mode was 30% too low."}, "notes": ["The force constants are from frozen waves at 6 distinct wavevectors, on a superlattice that is at least 8 Å across.", "The LO–TO splitting is from Born charges and ε∞ found by perturbation theory with r²SCAN.", "The optical frequencies at Γ are without the shift of the longitudinal modes.", "On a superlattice under 10 Å across the displacements may be off by 5% or more, since it has few of the long waves on which they rest.", "The sums over the modes are given whether or not the crystal survives to each temperature, and leave out anharmonicity and thermal expansion.", "An instability between the calculated wavevectors could be missed, as could a weak one to a uniform strain.", "The Debye temperature is that of a Debye spectrum with the same mean frequency, and can lie far from the usual one, which rests on the sound waves.", "The dispersion's lines are in the reciprocal axes of the conventional cell, and run from Γ up to the wave that doubles the primitive cell. A point with * is interpolated, which is least sure for the lowest branches, and can make a real mode imaginary. At ζ = 0 the longitudinal modes have their shift for that direction. On a superlattice under 10 Å across, a low mode with * can be off by half or more, as one was in our test of HfVGe.", "Wavevectors q are in the reciprocal axes of the conventional cell. After ≡ comes the shortest equivalent one.", "The values leave out spin–orbit coupling.", "The remaining notes are on the crystal's structure and ground state.", "r²SCAN+rVV10 puts Cu's and Ag's filled d levels too high, so such a compound's gap is typically 0.6 to 1.1 eV too narrow, and can close.", "With spin–orbit coupling a gap in r²SCAN+rVV10 is usually too narrow, so it needn't be nearer the real one than the gap without."], "values": {"has_imaginary_modes": false, "highest_frequency_cm-1": 200, "optical_frequencies_at_gamma_cm-1": [37, 45, 50, 52, 55, 56, 61, 69, 74, 74, 77, 87, 88, 90, 100, 108, 117, 118, 124, 126, 126, 128, 129, 129, 132, 134, 137, 142, 143, 164, 173, 173, 177], "highest_longitudinal_frequency_at_gamma_cm-1": 200, "frequencies_at_zone_boundary_cm-1": {"q = (1, 0, 0) ≡ (0, 1, 0)": [14, 37, 38, 42, 46, 47, 49, 52, 52, 57, 64, 64, 70, 83, 86, 93, 94, 98, 106, 116, 123, 124, 127, 128, 129, 129, 131, 134, 135, 136, 139, 142, 171, 173, 174, 186], "q = (0, 0, 1/2)": [20, 20, 28, 28, 44, 44, 53, 53, 65, 65, 77, 77, 80, 80, 87, 87, 94, 94, 105, 105, 121, 121, 126, 126, 127, 127, 131, 131, 138, 138, 142, 142, 170, 170, 192, 192], "q = (1, 0, 1/2) ≡ (0, 1, 1/2)": [35, 35, 42, 42, 43, 43, 49, 49, 55, 55, 74, 74, 76, 76, 88, 88, 100, 100, 103, 103, 121, 121, 128, 128, 129, 129, 130, 130, 136, 136, 138, 138, 178, 178, 183, 183], "q = (1/2, 1/2, 0)": [48, 48, 53, 54, 54, 56, 60, 61, 71, 72, 78, 79, 80, 83, 88, 95, 103, 110, 115, 115, 120, 122, 125, 127, 131, 132, 135, 138, 138, 139, 140, 140, 162, 165, 168, 171], "q = (1/2, 1/2, 1/2)": [50, 50, 52, 52, 57, 57, 65, 65, 76, 76, 78, 78, 84, 84, 91, 91, 100, 100, 115, 115, 119, 119, 125, 125, 130, 130, 136, 136, 137, 137, 140, 140, 165, 165, 174, 174]}, "dispersion_cm-1": {"(ζ, 0, 0)": {"ζ = 0": [0, 0, 0, 37, 45, 50, 53, 55, 56, 61, 69, 74, 75, 77, 88, 88, 90, 100, 108, 117, 118, 124, 126, 126, 128, 129, 129, 134, 137, 142, 143, 164, 173, 173, 175, 177], "ζ = 1/2*": [49, 51, 52, 52, 53, 59, 59, 62, 68, 71, 78, 79, 79, 83, 88, 97, 103, 112, 113, 115, 119, 123, 125, 128, 131, 132, 134, 138, 138, 139, 140, 140, 162, 165, 167, 171], "ζ = 1": [14, 37, 38, 42, 46, 47, 49, 52, 52, 57, 64, 64, 70, 83, 86, 93, 94, 98, 106, 116, 123, 124, 127, 128, 129, 129, 131, 134, 135, 136, 139, 142, 171, 173, 174, 186]}, "(0, ζ, 0)": {"ζ = 0": [0, 0, 0, 37, 45, 50, 52, 55, 56, 61, 69, 74, 77, 78, 87, 88, 100, 101, 108, 117, 124, 124, 126, 126, 128, 129, 130, 132, 134, 137, 142, 143, 164, 173, 177, 187], "ζ = 1/2*": [13, 26, 34, 38, 43, 48, 49, 51, 52, 63, 63, 67, 73, 85, 86, 91, 99, 99, 107, 117, 119, 125, 126, 127, 128, 129, 132, 134, 136, 136, 139, 142, 168, 173, 175, 186], "ζ = 1": [14, 37, 38, 42, 46, 47, 49, 52, 52, 57, 64, 64, 70, 83, 86, 93, 94, 98, 106, 116, 123, 124, 127, 128, 129, 129, 131, 134, 135, 136, 139, 142, 171, 173, 174, 186]}, "(0, 0, ζ)": {"ζ = 0": [0, 0, 0, 38, 45, 50, 52, 55, 56, 64, 69, 74, 75, 77, 87, 90, 94, 100, 108, 117, 118, 124, 126, 126, 128, 129, 129, 132, 137, 141, 142, 143, 167, 173, 177, 200], "ζ = 1/4*": [9, 15, 24, 34, 39, 52, 53, 53, 61, 68, 69, 76, 76, 78, 85, 89, 93, 102, 107, 110, 120, 123, 125, 126, 127, 127, 130, 132, 137, 140, 141, 142, 168, 172, 183, 198], "ζ = 1/2": [20, 20, 28, 28, 44, 44, 53, 53, 65, 65, 77, 77, 80, 80, 87, 87, 94, 94, 105, 105, 121, 121, 126, 126, 127, 127, 131, 131, 138, 138, 142, 142, 170, 170, 192, 192]}}, "density_of_states": {"bin_width_cm-1": 10, "percent_of_modes": [0, 0, 1, 2, 7, 11, 5, 8, 6, 5, 7, 6, 11, 14, 4, 2, 4, 5, 1, 0]}, "mean_frequency_cm-1": 103, "mean_frequency_by_element_cm-1": {"Ba": 78, "Y": 131, "Cu": 101, "Te": 103}, "debye_temperature_of_the_mean_frequency_K": 197, "widest_gap_cm-1": 0, "zero_point_energy_meV_per_atom": 19.1, "vibrational_free_energy_meV_per_atom": {"50 K": 18, "100 K": 10, "200 K": -19, "298 K": -60, "600 K": -231, "1000 K": -518}, "vibrational_entropy_J_per_K_mol_atoms": {"50 K": 8.0, "100 K": 19.9, "200 K": 35.4, "298 K": 45.0, "600 K": 62.3, "1000 K": 75.0}, "isochoric_heat_capacity_J_per_K_mol_atoms": {"50 K": 13.1, "100 K": 20.5, "200 K": 23.7, "298 K": 24.4, "600 K": 24.8, "1000 K": 24.9}, "isochoric_specific_heat_at_298_K_J_per_g_K": 0.217, "mean_on_site_force_constant_N_per_m": {"Ba": 56, "Y": 100, "Cu": 43, "Te": 90}, "rms_displacement_along_one_axis_at_298_K_Å": {"Ba": 0.121, "Y": 0.103, "Cu": 0.14, "Te": 0.103}, "rms_displacement_along_one_axis_at_0_K_Å": {"Ba": 0.043, "Y": 0.042, "Cu": 0.056, "Te": 0.04}, "rms_displacement_by_axis_at_298_K_Å": {"Ba": {"a": 0.096, "b": 0.12, "c": 0.142}, "Y": {"a": 0.099, "b": 0.109, "c": 0.102}, "Cu": {"a": 0.148, "b": 0.134, "c": 0.138}, "Te": {"a": 0.099, "b": 0.105, "c": 0.106}}}, "structure": {"cell": {"a": 4.41, "b": 14.789, "c": 11.354}, "sites": [["Ba", "4c", 0, 0.2507, 0.25], ["Y", "4a", 0, 0, 0], ["Cu", "4c", 0, 0.5333, 0.25], ["Te", "4c", 0, 0.9306, 0.25], ["Te", "8f", 0, 0.3625, 0.5613]], "relaxed_in": "r²SCAN+rVV10", "starting_structure": "a calculated one from the Open Quantum Materials Database"}, "ground_state": {"method": "r²SCAN+rVV10", "program": "dft", "energy_above_hull_meV_per_atom": 0, "magnetic_order": "none"}, "notes_on_the_results": {"notes": ["The zone's boundary is listed only where a wave doubles the cell. The softest mode there has 52% of its kinetic energy on Te, 26% on Ba and 19% on Y, and moves the atoms mostly along c.", "The spectrum has no gap wider than 6 cm⁻¹.", "The remaining notes are on the crystal's structure and ground state.", "The crystal's relaxation began in space group Pnma with 24 atoms in the primitive cell, and ended within 0.03 Å of the higher symmetry of space group Cmcm."]}, "run_times": {"this_property": ["r²SCAN+rVV10 single point, 58 runs: from 23 s (12 atoms, 192 k-points) to 2.8 min (24 atoms, 96 k-points) on 16 vCPUs (Intel Xeon), summing to 85 min.", "r²SCAN DFPT permittivity and Born charges with their ground state (12 atoms, 80 k-points, 605-point k-mesh for the density and further k-points of its own for the field's response): 2.9 min on 16 vCPUs (Intel Xeon).", "phonopy, phonon spectrum and thermal properties from given force constants (12 atoms): 3 s on 4 vCPUs (AMD EPYC).", "phonopy, phonon density of states from given force constants (12 atoms): 2 s on 4 vCPUs (AMD EPYC).", "phonopy, phonon dispersion from given force constants (12 atoms): 1 s on 4 vCPUs (AMD EPYC).", "Together these used 23 vCPU-hours."]}}